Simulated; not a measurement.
{"formula": "CdS", "space_group": "F-43m", "property": "a dopant's or impurity's charge states, levels and formation energy", "of": {"defect": "Ge on Cd's site"}, "series": ["Guests on Cd's site in CdS (F-43m)", "Ge on Cd's site in different crystals"], "results": {"r²SCAN": {"method": {"name": "r²SCAN supercell at one k-point, searched from several starting structures in PBEsol, corrected for its size, and set against HSE06's band edges, with the energies of the states that are stable or nearly so from a larger supercell of 128 atoms", "program": "VASP 6.6.1 for the supercells and the alignment of the band edges, and our DFT code for the host's permittivities, gap in HSE06 and competing phases, with our own scripts for the search, the relaxations and the size correction", "known_error": "As it's run here, against 16 measured levels of s and p elements on a site (12 in Si or Ge), this method was 0.09 eV off on average, or 7% of the gap (34% at worst), where guessing mid-gap is 31% off. That passed our mark. It gave no value for 2 more. The tests of the method as it's run here weren't blind: the calculation, and our rules for which values count, were refined after results on those cases had been seen, though nothing was fitted to them. Formation energies were checked only for 8 interstitial 3d metals in Si, and were 0.43 eV (16%) from measured ones on average, and mostly too low.", "formation_energies": "They are VASP's, all raised by 0.02 eV, which is our DFT code's difference from it on single points at a charge of +2, each with its own elements. That is because VASP's PAW files here are lighter."}, "values": {"host_band_gap_in_HSE06_eV": 2.11, "stable_charges": null, "transition_levels": [{"charges": "+2/+1", "above_valence_band_eV": null, "below_conduction_band_eV": null}, {"charges": "+1/0", "above_valence_band_eV": null, "below_conduction_band_eV": null}], "formation_energy_with_fermi_level_at_valence_band_top_eV": {"+2": -1.84, "+1": null, "0": 1.04}, "formation_energy_with_fermi_level_in_mid_gap_eV": null, "growth_for_these_energies": {"favours_the_defect": "most", "chemical_potentials_from_elements_at_0_K_eV": {"Ge": 0.0, "Cd": -0.99}, "in_equilibrium_with": ["elemental Ge", "solid Cd₄GeS₆ from the Materials Project"]}, "unpaired_electrons": {"+2": 0, "+1": 1, "0": 0}}, "bader_charges": {"method": "Bader's partition of r²SCAN's density in our DFT code, on VASP's structures and spins, in units of e. They are usually much smaller than formal charges.", "by_the_cell's_charge": {"+2": {"guest": 1.45, "atom_that_it_replaces": 0.94, "nearest_neighbours": [{"element": "S", "count": 4, "mean_charge": -0.86, "in_the_perfect_crystal": -0.94}]}, "0": {"guest": 0.91, "atom_that_it_replaces": 0.94, "nearest_neighbours": [{"element": "S", "count": 4, "mean_charge": -0.92, "in_the_perfect_crystal": -0.94}]}}}, "second_code": {"method": "Our DFT code repeated the stable states in r²SCAN as single points on VASP's structures and spins, with its own PAW files and its own energies of the elements. It then searched each for a lower electronic state, with the spin free and the atoms held. The structures, the band edges, any change in a larger supercell and any hydrogen-like estimate are taken from the first calculation, so those aren't checked. For a localised carrier only the closed shell at its structure was repeated, since its energy is taken from that.", "search_by_charge": {"+2": "It found no state more than 0.05 eV lower.", "0": "It found no state more than 0.05 eV lower."}}}, "HSE06": {"method": {"name": "HSE06 supercell at one k-point, with the atoms relaxed from where r²SCAN left them after a search in PBEsol, and corrected for its size, with r²SCAN's changes of energy in a larger supercell of 128 atoms", "program": "Our DFT code, after the semilocal runs in VASP 6.6.1, with our own scripts for the search, the relaxations and the size correction", "known_error": "As it's run here, against 18 measured levels of s and p elements on a site (13 in Si or Ge), this method was 0.08 eV off on average, or 9% of the gap (36% at worst), and mostly too high, where guessing mid-gap is 32% off. That passed our mark. The tests of the method as it's run here weren't blind: the calculation, and our rules for which values count, were refined after results on those cases had been seen, though nothing was fitted to them."}, "values": {"host_band_gap_eV": 2.11, "stable_charges": [2, 0], "further_charges_may_be_stable": true, "transition_levels": [{"charges": "+2/0", "above_valence_band_eV": 1.5, "below_conduction_band_eV": 0.61}]}}, "DD-RSH-CAM": {"method": {"name": "DD-RSH-CAM supercell at one k-point, with the atoms relaxed from where r²SCAN left them after a search in PBEsol, and corrected for its size, with r²SCAN's changes of energy in a larger supercell of 128 atoms", "program": "Our DFT code, after the semilocal runs in VASP 6.6.1, with our own scripts for the search, the relaxations and the size correction", "known_error": "As it's run here, against 16 measured levels of s and p elements on a site (13 in Si or Ge), this method was 0.10 eV off on average, or 10% of the gap (42% at worst), and mostly too high, where guessing mid-gap is 31% off. That passed our mark. It gave no value for 2 more. The tests of the method as it's run here weren't blind: the calculation, and our rules for which values count, were refined after results on those cases had been seen, though nothing was fitted to them."}, "values": {"host_band_gap_eV": 2.68, "stable_charges": [2, 0], "further_charges_may_be_stable": true, "transition_levels": [{"charges": "+2/0", "above_valence_band_eV": 1.98, "below_conduction_band_eV": 0.7}]}}}, "formation_energy_from_the_elements_in_mid_gap": {"about": "The guest comes from its element at 0 K, and any atom that it replaces returns to its own, so no compound limits their chemical potentials. The Fermi level is in the middle of HSE06's gap, and each method has its own lowest charge there. The elements have r²SCAN's structures and magnetic orders in each method, but for weak moments and moves worth under 0.05 eV, and any change that r²SCAN found in a larger supercell is added in each. Unless it's noted otherwise, the r²SCAN and rev-vdW-DF2 values are VASP's, shifted by our DFT code's difference from it on single points in r²SCAN. The HSE06 value comes from the same code and supercells as its levels, with no dispersion forces. The rev-vdW-DF2 value comes from single points in VASP on r²SCAN's structures and spins, at each charge within 0.5 eV of the lowest in r²SCAN. HSE06's and rev-vdW-DF2's formation energies haven't been checked against measurements.", "r²SCAN": {"no_value": "It isn't settled in this method."}, "HSE06": {"program": "our DFT code", "charge": 2, "energy_eV": 1.11, "by_charge_with_fermi_level_at_valence_band_top_eV": {"+2": -1.0, "0": 2.0}}, "rev-vdW-DF2": {"no_value": "It isn't settled in this method."}}, "explaining_quantities": {"about": "These are for the first supercell, and the charges that came out stable, except those whose energy is only an estimate. Each functional relaxes from the last one's structure, and stops once it's predicted to gain under 8 meV more (16 in r²SCAN, after its first step), so distances may be a few hundredths of an Å off its own minimum, or still the last one's. One k-point can split bonds that should be equal, by as much as 6% for a soft centre in a narrow gap, and so a splitting of that size doesn't show a real distortion. A guest's move off its site may be false too. Orbitals are Kohn–Sham ones at the supercell's one k-point, which misses the band edges, and count from that functional's own valence-band top with no correction for the cell's charge, so they aren't transition levels. The nearest atoms needn't all be bonded.", "host_band_edges_on_r²SCAN's_structure_with_the_mean_potentials_aligned": {"r²SCAN": {"valence_band_top_eV": 0.0, "conduction_band_bottom_eV": 1.53}, "HSE06": {"valence_band_top_eV": -0.39, "conduction_band_bottom_eV": 1.72}}, "host_static_permittivity_in_r²SCAN_principal_values": [9.1, 9.1, 9.1], "r²SCAN": {"moments_and_shares": "within VASP's atomic spheres", "nearest_atoms_of_the_replaced_atom_Å": {"S": [2.54, 2.54, 2.55, 2.55]}, "by_charge": {"+2": {"is_settled": false, "nearest_atoms_Å": {"S": [2.26, 2.26, 2.26, 2.27]}, "guest_off_its_site_Å": 0.01, "largest_move_of_a_host_atom_Å": 0.29, "the_cell's_moment_μB": 0, "highest_filled_orbital": {"eV": -0.15, "percent_on_the_guest": 0}, "lowest_empty_orbital": {"eV": 1.84, "percent_on_the_guest": 22}}, "+1": {"is_settled": false, "nearest_atoms_Å": {"S": [2.4, 2.42, 2.45, 2.45]}, "guest_off_its_site_Å": 0.05, "largest_move_of_a_host_atom_Å": 0.18, "percent_of_the_trapped_carrier_on_the_guest": 28}, "0": {"is_settled": false, "no_atom_moved_in_this_functional": true, "nearest_atoms_Å": {"S": [2.55, 2.56, 2.61, 2.62]}, "guest_off_its_site_Å": 0.15, "largest_move_of_a_host_atom_Å": 0.17, "the_cell's_moment_μB": 0, "highest_filled_orbital": {"eV": 0.92, "percent_on_the_guest": 25}, "lowest_empty_orbital": {"eV": 2.49, "percent_on_the_guest": 2}}}}, "HSE06": {"moments_and_shares": "Hirshfeld's and Voronoi's, in our DFT code", "nearest_atoms_of_the_replaced_atom_Å": {"S": [2.54, 2.54, 2.55, 2.55]}, "by_charge": {"+2": {"nearest_atoms_Å": {"S": [2.27, 2.27, 2.27, 2.27]}, "guest_off_its_site_Å": 0.01, "largest_move_of_a_host_atom_Å": 0.28, "the_cell's_moment_μB": 0, "highest_filled_orbital": {"eV": -0.19, "percent_on_the_guest": 0}, "lowest_empty_orbital": {"eV": 2.53, "percent_on_the_guest": 13}}, "0": {"no_atom_moved_in_this_functional": true, "nearest_atoms_Å": {"S": [2.55, 2.56, 2.61, 2.62]}, "guest_off_its_site_Å": 0.15, "largest_move_of_a_host_atom_Å": 0.17, "the_cell's_moment_μB": 0, "highest_filled_orbital": {"eV": 1.05, "percent_on_the_guest": 19}, "lowest_empty_orbital": {"eV": 3.1, "percent_on_the_guest": 1}}}}, "DD-RSH-CAM": {"moments_and_shares": "Hirshfeld's and Voronoi's, in our DFT code", "nearest_atoms_of_the_replaced_atom_Å": {"S": [2.54, 2.54, 2.55, 2.55]}, "by_charge": {"+2": {"nearest_atoms_Å": {"S": [2.26, 2.26, 2.26, 2.26]}, "guest_off_its_site_Å": 0.01, "largest_move_of_a_host_atom_Å": 0.29, "the_cell's_moment_μB": 0, "highest_filled_orbital": {"eV": -0.2, "percent_on_the_guest": 0}, "lowest_empty_orbital": {"eV": 3.19, "percent_on_the_guest": 11}}, "0": {"no_atom_moved_in_this_functional": true, "nearest_atoms_Å": {"S": [2.55, 2.56, 2.61, 2.62]}, "guest_off_its_site_Å": 0.15, "largest_move_of_a_host_atom_Å": 0.17, "the_cell's_moment_μB": 0, "highest_filled_orbital": {"eV": 1.22}, "lowest_empty_orbital": {"eV": 3.72, "percent_on_the_guest": 1}}}}}, "structure": {"host": {"relaxed_in": "r²SCAN", "relaxed_by": "our DFT code", "cell": {"a": 5.878}, "sites": [["Cd", "4a", 0, 0, 0], ["S", "4c", 0.25, 0.25, 0.25]], "starting_structure": "a measured one from the Crystallography Open Database"}, "defect_in_r²SCAN": {"supercell_vectors_Å": [[-8.816, 0.0, 8.816], [0.0, 8.816, 8.816], [-8.816, 8.816, 0.0]], "the_16_nearest_atoms_from_the_guest_by_charge_Å": {"+2, not settled": [["S", 1.3, 1.3, 1.31], ["S", -1.32, 1.3, -1.3], ["S", 1.3, -1.31, -1.3], ["S", -1.31, -1.31, 1.31], ["Cd", 2.95, -2.95, 0.06], ["Cd", 2.95, -0.04, 2.95], ["Cd", -0.06, -2.95, -2.95], ["Cd", -2.96, -2.95, -0.06], ["Cd", 0.05, 2.96, -2.96], ["Cd", 0.05, -2.96, 2.96], ["Cd", -2.97, -0.04, -2.96], ["Cd", 2.96, 0.07, -2.96], ["Cd", -2.96, 0.07, 2.96], ["Cd", 2.96, 2.97, -0.06], ["Cd", -0.06, 2.97, 2.97], ["Cd", -2.98, 2.97, 0.06]], "+1, not settled": [["S", -1.37, 1.41, -1.37], ["S", 1.38, 1.44, 1.37], ["S", 1.42, -1.37, -1.45], ["S", -1.45, -1.38, 1.42], ["Cd", 2.94, -2.91, 0.0], ["Cd", 0.0, -2.91, 2.94], ["Cd", 2.93, 0.03, 2.93], ["Cd", -0.03, -2.91, -2.97], ["Cd", -2.97, -2.91, -0.03], ["Cd", -2.94, 0.02, -2.94], ["Cd", -2.98, 0.07, 2.95], ["Cd", 2.96, 0.07, -2.98], ["Cd", -2.95, 2.99, 0.03], ["Cd", -0.04, 3.0, 2.94], ["Cd", 0.04, 2.99, -2.95], ["Cd", 2.94, 3.0, -0.05]], "0, not settled": [["S", -1.41, 1.57, -1.43], ["S", 1.42, 1.62, 1.39], ["S", 1.54, -1.36, -1.6], ["S", -1.61, -1.38, 1.54], ["Cd", -0.05, -2.81, 2.93], ["Cd", 2.95, -2.81, -0.07], ["Cd", 2.9, 0.16, 2.88], ["Cd", -2.99, -2.82, -0.02], ["Cd", 0.01, -2.81, -3.01], ["Cd", -2.92, 0.15, -2.94], ["Cd", -3.01, 0.16, 2.96], ["Cd", -0.04, 3.09, 2.9], ["Cd", 2.97, 0.16, -3.02], ["Cd", -2.94, 3.07, -0.01], ["Cd", 2.92, 3.08, -0.06], ["Cd", 0.02, 3.06, -2.95]]}}}, "notes": {"on all the methods": ["Charges from +2 to 0 were calculated, in a supercell of 54 atoms whose images lie 12.5 Å apart. There, at one mean-value k-point, away from Γ, VASP relaxed 24 defect structures with PBEsol, and then, with r²SCAN, the best at each charge that the defect held. A relaxation stops, often at its first step in the second functional, once it is predicted to gain under 4 meV more in the first or 8 meV in the second (16 after its first step), and that gain is counted. One that runs out of steps may have up to 50 meV left. The size correction (after Kumagai and Oba) uses a static permittivity of 9.1. Of the structures in PBEsol, 12 began from random distortions, at charges of +2, +1 and 0. Where PBEsol left other forms near the best there, the lowest few were relaxed in r²SCAN too. Last, one in PBEsol began from the best structure of a nearby charge. That stage found no clearly lower state that is counted.", "No run was made at a negative charge, since the search stops where PBEsol shows no level of the defect's own for more electrons, so such a state isn't ruled out.", "Only the nearest neighbours are listed, so longer bonds may be left out.", "Every value leaves out spin–orbit coupling, which in r²SCAN narrows the host's gap by 0.02 eV (1%).", "The host was relaxed with its symmetry kept. On a coarser k-mesh that both codes took, VASP's gap with the supercell's PAW files differs from our DFT code's in HSE06 by −0.006 eV (−0.3%), and in DD-RSH-CAM by +0.008 eV (+0.3%).", "DD-RSH-CAM's share of exact exchange comes from the electronic permittivity in r²SCAN, and wasn't made self-consistent. Fitted to the screening in the random-phase approximation on r²SCAN's bands, its inverse range is 1.23 Å⁻¹.", "The search can still miss a lower structure. In 91 settled defects of a random sample, twelve further random starting structures at each charge that they held lowered the least energy at some Fermi level by over 0.1 eV in 11, in r²SCAN's first supercell. The median of those falls was 0.4 eV (17% of the gap), and the largest 1.9 eV. Counting unstable charges too, 27 of 424 states fell by over 0.1 eV. This record's values include no such further random structures.", "To scale any error here, 0.1 eV is 4.7% of this crystal's gap in HSE06. The tests and other runs of ours that the methods' notes cite mostly used earlier builds of the programs."], "on r²SCAN": ["Aligned by the mean electrostatic potential, HSE06's valence-band top lies 0.39 eV below r²SCAN's, and its conduction-band bottom 0.19 eV above r²SCAN's, whose gap is 1.53 eV with the supercell's settings. Unless it is said below, a deep level stays put while those edges move, so its depth changes by that edge's shift.", "With r²SCAN, VASP also relaxed the states that are stable or nearly so in a larger supercell, of 128 atoms whose images lie 16.6 Å apart, and corrected them likewise. That changed their energies by −0.06 eV at +2, 0.00 eV at +1, 0.00 eV at +1 with the electron trapped and +0.03 eV at 0. The results include those changes, while the structures and the relaxation that follows a capture are the first cell's. Any other charge takes the change of the nearest one that was repeated without a trapped carrier. Counting from the valence-band top, the first cell alone gave (+2/+1) at 1.13 eV; (+1/0) unsettled at 1.65 eV. Not all of that is settled.", "The charges' crossing (+2/0) lies 1.44 eV above the valence-band top.", "At a charge of +2, it has 4 S at 2.26 Å, where Cd had 4 S at 2.55 Å. At a charge of 0, it has 4 S at 2.55 to 2.62 Å, where Cd had 4 S at 2.55 Å. At a charge of +1 the defect has the localised electron. 28% of its orbital is on one Ge, with 55% in all on four S nearby. The Ge's 4 bonds to S, of 2.26 Å, lengthen by between 0.14 and 0.18 Å.", "The following capture's numbers are only for information, and aren't settled, since the energy of one of its two charges isn't. At a charge of +1 the defect can capture a hole from the valence-band top, which frees 1.19 eV. The atoms then move, by 2.6 amu^½ Å in mass-weighted distance, and give 0.75 eV to phonons, so the emission peaks at 0.44 eV. Of that relaxation, 0.14 eV is the correction for the cell's size, mostly for the ions' polarisation beyond it. The motion and its forces are only those within the cell. By the forces that set off that motion, the phonons' mean energy is 31 meV, and so the Huang–Rhys factor is 24. That makes the band 0.36 eV wide at half its height in the cold, and 0.49 eV at 300 K. The two states' parabolas cross 0.06 eV up, which is the classical barrier to capture without light. Any error in HSE06's gap passes into these energies.", "At a charge of +1 the electron is loosely trapped. In our tests such ones came out up to 1.1 eV deeper than in HSE06, so that charge's energy and levels aren't settled. That charge may be the lowest in mid-gap, so the energy there isn't settled.", "These numbers aren't settled, and are only for information. The charges that came out stable are +2, +1 and 0. With the Fermi level at the valence-band top, the formation energy came out at −0.65 eV at a charge of +1. A localised carrier's energy is from an orbital of the distorted cell without it, and moves with its band edge from r²SCAN to HSE06. Counted from the valence-band top, the runs put the level (+2/+1) at 1.19 eV and the level (+1/0) at 1.68 eV. In mid-gap the formation energy came out at 0.27 eV.", "With the Fermi level less than 0.92 eV above the valence-band top its energy is below zero, so it would form until it had pushed the Fermi level back.", "The chemical potentials rest on energies at 0 K in r²SCAN, by our DFT code, of the elements, the host and any competing phases, each relaxed within its symmetry and searched for lower magnetic states in small cells. Those phases were picked from lists of known and predicted crystals by earlier calculations and learned potentials' estimates, so one may have been missed. Unmeasured cells that seem to be only the host with a little of the guest weren't counted."], "on HSE06": ["Our DFT code then relaxed the perfect cell and four of the defect's structures in HSE06, on the same lattice. The perfect cell's atoms hardly moved. The valence-band top is the perfect cell's highest level, moved by HSE06's step from its k-point to the true top, and the gap of 2.1 eV is HSE06's by our DFT code.", "At each structure's end our DFT code searched for a lower electronic state, with the net spin free. The atoms were held in that search, so it can miss a state that is lower only once they have moved. For the states that count it found none more than 0.03 eV lower.", "With r²SCAN, VASP also relaxed the states that are stable or nearly so in a larger supercell, of 128 atoms whose images lie 16.6 Å apart, and corrected them likewise. That changed their energies by −0.06 eV at +2, 0.00 eV at +1 and +0.03 eV at 0. HSE06 wasn't run in that cell, and its energies at those charges are given the same changes. Any other charge takes the change of the nearest one that was repeated without a trapped carrier. Where its own electron is spread and not trapped, that state takes the change of the one without it.", "As the Fermi level rises through the gap, the defect's charge goes from +2 to 0. (+2/0) lies 1.50 eV above the valence-band top and 0.61 eV below the conduction-band bottom. It takes more than one electron at once, but there the charge +1 lies 0.07 eV higher, so near that a negative U isn't shown. No negative state was found to be stable in the gap.", "Counting from the valence-band top, the study from r²SCAN's energies, in the same gap, has (+2/+1) at 1.19 eV; (+1/0) unsettled at 1.68 eV. That study's energy at a charge of +1 isn't plain r²SCAN's, whose self-interaction tends to spread a carrier. The trapped electron's energy is taken from its orbital, as calculated in the same structure without that carrier. Not all of that study's levels are settled.", "At a charge of +2, it has 4 S at 2.27 Å, where Cd had 4 S at 2.55 Å. At a charge of 0, it has 4 S at 2.55 to 2.62 Å, where Cd had 4 S at 2.55 Å.", "The defect's own relaxation in HSE06 gained 0.01 eV at +2, 0.00 eV at +1 and 0.00 eV at 0. With self-interaction taken out, the study in r²SCAN traps an electron 0.92 eV from the conduction-band bottom, at a charge of +1. Methods can differ by half an eV or more on such a carrier, even on one structure.", "The following capture's numbers are only for information, and aren't settled, since one of its two states isn't counted as stable. At a charge of 0 the defect can capture a hole from the valence-band top, which frees 1.43 eV. The atoms then move, by 2.7 amu^½ Å in mass-weighted distance, and give 0.57 eV to phonons, so the emission peaks at 0.87 eV. Of that relaxation, 0.12 eV is the correction for the cell's size, mostly for the ions' polarisation beyond it. The motion and its forces are only those within the cell. By the forces that set off that motion, the phonons' mean energy is 29 meV, and so the Huang–Rhys factor is 20. That makes the band 0.30 eV wide at half its height in the cold, and 0.42 eV at 300 K. The two states' parabolas cross 0.33 eV up, which is the classical barrier to capture without light. Any error in HSE06's gap passes into these energies. This capture is at the level (+1/0), 1.43 eV above the valence-band top and 0.67 eV below the conduction-band bottom. That isn't among the levels above, since the state at a charge of +1 misses being stable by 0.07 eV where it comes nearest. In that state, with one unpaired electron and 79% of the atoms' spin on one Ge and four S, it has 4 S at 2.40 to 2.45 Å, where Cd had 4 S at 2.55 Å."], "on DD-RSH-CAM": ["Our DFT code then relaxed the perfect cell and four of the defect's structures in DD-RSH-CAM, on the same lattice. The perfect cell's atoms hardly moved. The valence-band top is the perfect cell's highest level, moved by DD-RSH-CAM's step from its k-point to the true top, and the gap of 2.7 eV is DD-RSH-CAM's by our DFT code. DD-RSH-CAM's share of exact exchange falls from 100% at short range to 18% at long range, which is the inverse of the crystal's electronic permittivity, and is half way between at 0.4 Å.", "At each structure's end our DFT code searched for a lower electronic state, with the net spin free. The atoms were held in that search, so it can miss a state that is lower only once they have moved. For the states that count it found none more than 0.03 eV lower.", "With r²SCAN, VASP also relaxed the states that are stable or nearly so in a larger supercell, of 128 atoms whose images lie 16.6 Å apart, and corrected them likewise. That changed their energies by −0.06 eV at +2, 0.00 eV at +1 and +0.03 eV at 0. DD-RSH-CAM wasn't run in that cell, and its energies at those charges are given the same changes. Any other charge takes the change of the nearest one that was repeated without a trapped carrier. Where its own electron is spread and not trapped, that state takes the change of the one without it.", "As the Fermi level rises through the gap, the defect's charge goes from +2 to 0. (+2/0) lies 1.98 eV above the valence-band top and 0.70 eV below the conduction-band bottom. It takes more than one electron at once, but there the charge +1 lies 0.07 eV higher, so near that a negative U isn't shown. No negative state was found to be stable in the gap.", "Counting from the valence-band top, the study from r²SCAN's energies, in HSE06's gap of 2.1 eV, has (+2/+1) at 1.19 eV; (+1/0) unsettled at 1.68 eV. That puts (+2/+1) 0.92 eV below HSE06's conduction-band bottom. That study's energy at a charge of +1 isn't plain r²SCAN's, whose self-interaction tends to spread a carrier. The trapped electron's energy is taken from its orbital, as calculated in the same structure without that carrier. Not all of that study's levels are settled.", "At a charge of +2, it has 4 S at 2.26 Å, where Cd had 4 S at 2.55 Å. At a charge of 0, it has 4 S at 2.55 to 2.62 Å, where Cd had 4 S at 2.55 Å.", "The defect's own relaxation in DD-RSH-CAM gained 0.01 eV at +2, 0.00 eV at +1 and 0.00 eV at 0. With self-interaction taken out, the study in r²SCAN traps an electron 0.92 eV from the conduction-band bottom, at a charge of +1. Methods can differ by half an eV or more on such a carrier, even on one structure.", "The following capture's numbers are only for information, and aren't settled, since one of its two states isn't counted as stable. At a charge of 0 the defect can capture a hole from the valence-band top, which frees 1.91 eV. The atoms then move, by 2.8 amu^½ Å in mass-weighted distance, and give 0.63 eV to phonons, so the emission peaks at 1.27 eV. Of that relaxation, 0.12 eV is the correction for the cell's size, mostly for the ions' polarisation beyond it. The motion and its forces are only those within the cell. By the forces that set off that motion, the phonons' mean energy is 29 meV, and so the Huang–Rhys factor is 22. That makes the band 0.32 eV wide at half its height in the cold, and 0.45 eV at 300 K. The two states' parabolas cross 0.64 eV up, which is the classical barrier to capture without light. Any error in DD-RSH-CAM's gap passes into these energies. This capture is at the level (+1/0), 1.91 eV above the valence-band top and 0.77 eV below the conduction-band bottom. That isn't among the levels above, since the state at a charge of +1 misses being stable by 0.07 eV where it comes nearest. In that state, with one unpaired electron and 79% of the atoms' spin on one Ge and four S, it has 4 S at 2.39 to 2.43 Å, where Cd had 4 S at 2.55 Å."]}, "run_times": ["HSE06 single point, with a search for lower states, in our DFT code, 2 runs (54 atoms): 143 to 188 s each on 8 vCPUs (AMD EPYC, Intel Xeon).", "HSE06 relaxation, with a search for lower states, in our DFT code, 5 runs (54 atoms): 67 to 1,457 s each on 8 vCPUs (AMD EPYC, Intel Xeon).", "HSE06 band edges of the host in our DFT code (2 atoms): 5 s on 16 vCPUs (AMD EPYC).", "DD-RSH-CAM single point, with a search for lower states, in our DFT code, 2 runs (54 atoms): 201 to 676 s each on 8 vCPUs (AMD EPYC, Intel Xeon).", "DD-RSH-CAM relaxation, with a search for lower states, in our DFT code, 5 runs (54 atoms): 152 to 1,188 s each on 8 vCPUs (AMD EPYC, Intel Xeon).", "DD-RSH-CAM band edges of the host in our DFT code (2 atoms): 7 s on 16 vCPUs (AMD EPYC).", "HSE06 single point of a reference in our DFT code, 2 runs (2 atoms): 16 to 17 s each on 8 vCPUs (AMD EPYC).", "r²SCAN single point, with a search for lower states, in our DFT code, 4 runs (54 atoms): 43 to 124 s each on 8 vCPUs (AMD EPYC, Intel Xeon).", "r²SCAN single point of a reference in our DFT code, 2 runs (2 atoms): 4 to 5 s each on 8 vCPUs (AMD EPYC)."]}